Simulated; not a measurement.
{"formula": "Ba2Pd3ZnSn4", "space_group": "P-4m2", "property": "Mössbauer parameters", "of": {"nucleus": "119Sn"}, "method": {"name": "r²SCAN", "program": "dft", "known_error": "In our tests its isomer shifts missed 27 measured ones by 0.12 mm/s on average, and its splittings were typically a quarter off, and too large for tin(II)."}, "notes": ["The parameters are for atoms at rest. Velocities are for the γ ray of 23.87 keV. The splitting has the sign of eQVzz, for the excited level's tabulated quadrupole moment Q of −132 mb (Stone, IAEA, INDC(NDS)-0833, 2021). A site's number counts its element's sites in the structure's order.", "The isomer shift is against CaSnO₃ or SnO₂, from the density at the nucleus by a straight line that is fitted to the measured shifts of 27 sites. How well it ranks similar crystals hasn't been tested.", "Spin–orbit coupling is left out, which can move the gradients at and beside Sn. In our tests it moved some heavy elements' by next to nothing, and Bi's in Bi₂Se₃ by over half."], "structure": {"cell": {"a": 4.73, "c": 11.019}, "sites": [["Ba", "2g", 0, 0.5, 0.2458], ["Pd", "1a", 0, 0, 0], ["Pd", "2g", 0, 0.5, 0.6246], ["Zn", "1b", 0.5, 0.5, 0], ["Sn", "1c", 0.5, 0.5, 0.5], ["Sn", "1d", 0, 0, 0.5], ["Sn", "2g", 0, 0.5, 0.8734]], "relaxed_in": "r²SCAN", "starting_structure": "a calculated one from the Alexandria database"}, "values": {"sites": {"Sn1": {"isomer_shift_mm_per_s": 1.96, "quadrupole_splitting_mm_per_s": 1.09, "Vzz_1e21_V_per_m2": -13.1, "asymmetry": 0, "Vzz_axis": "along c"}, "Sn2": {"isomer_shift_mm_per_s": 1.97, "quadrupole_splitting_mm_per_s": 1.01, "Vzz_1e21_V_per_m2": -12.1, "asymmetry": 0, "Vzz_axis": "along c"}, "Sn3": {"isomer_shift_mm_per_s": 1.96, "quadrupole_splitting_mm_per_s": 0.21, "Vzz_1e21_V_per_m2": -2.35, "asymmetry": 0.66, "Vzz_axis": "at right angles to c"}}, "mean_isomer_shift_mm_per_s": 1.96}, "ground_state": {"method": "r²SCAN", "program": "dft", "energy_above_hull_meV_per_atom": 40, "magnetic_order": "none"}, "notes_on_the_results": {"notes": ["By Löwdin's projections, Sn1's valence shell holds 1.41 s and 2.65 p electrons, of which the p orbital along the axis of Vzz holds 1.00 electrons, and the two across it 0.82 each on average; Sn2's valence shell holds 1.41 s and 2.66 p electrons, of which the p orbital along the axis of Vzz holds 0.99 electrons, and the two across it 0.83 each on average; Sn3's valence shell holds 1.47 s and 3.05 p electrons, of which the p orbital along the axis of Vzz holds 1.11 electrons, and the two across it 0.97 each on average. These counts move charge from anions to cations, so they compare only between sites with like neighbours, and to about 0.03 electron. In our tests an imbalance of under 0.2 electron followed the gradient poorly. In a few test crystals an s electron was worth about +3.6 mm/s of shift, and a p electron −0.4."]}, "run_times": {"this_property": ["r²SCAN single point with electric field gradients, 2 runs (10 atoms): 14 s (768 k-points) and 30 s (1,620 k-points) on 16 vCPUs (AMD EPYC).", "r²SCAN single point (10 atoms, 384 k-points): 41 s on 4 vCPUs (AMD EPYC).", "Together these used 14 vCPU-minutes."]}}